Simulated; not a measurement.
{"formula": "Y8CuGa2", "space_group": "C2/m", "property": "magnetic moments under pressure", "method": {"name": "r²SCAN, from cells of slightly less and more volume with the shape and atoms relaxed, at 0 K", "program": "dft", "known_error": "In our tests of r²SCAN on three strongly magnetic metals, the net moment's fall with pressure was within 12% of the measured one in two of them, but three times too small in YFe₂, and in 29 crystals whose d ln m/d ln V was 1 or more, another meta-GGA found no magnetic order in half, and typically differed by a factor of two in the rest."}, "caution": "The crystal's structure or ground state is in some doubt; see the notes after the results.", "structure": {"cell": {"a": 18.621, "b": 4.935, "c": 6.672, "beta": 104.23}, "sites": [["Y", "4i", 0.0905, 0, 0.4572], ["Y", "4i", 0.1572, 0, 0.9782], ["Y", "4i", 0.2914, 0, 0.6786], ["Y", "4i", 0.4742, 0, 0.2132], ["Cu", "2a", 0, 0, 0], ["Ga", "4i", 0.3151, 0, 0.2527]], "relaxed_in": "r²SCAN", "starting_structure": "a calculated one from the Alexandria database"}, "values": {"log_moment_slope_with_log_volume": 4.52, "hydrostatic_bulk_modulus_GPa": 50.3}, "ground_state": {"method": "r²SCAN", "program": "dft", "energy_above_hull_meV_per_atom": 75, "magnetic_order": "ferromagnetic", "kind_of_order_is_decided_in_this_method": false}, "notes_on_the_results": {"notes": ["With 2% less and more volume (steps of 0.02 in ln V), and the shape and atoms relaxed, in the same magnetic order, the pressure changes by +1.04 and −0.97 GPa, which is a bulk modulus of 50.3 GPa. Each 1% of volume changes a by 0.37%, b by 0.25% and c by 0.35%, and the angles too.", "The integral of the spin density's size, which is 0.17 μB per atom, changes by −9.27% when squeezed and by +8.80% when stretched, so d ln m/d ln V is 4.52. The net moment changes by −0.113 and +0.103 μB per formula unit.", "The remaining notes are on the crystal's structure and ground state.", "The magnetic order is undecided, since a rougher run with opposed spins, which are slight within the atomic spheres, ended near or below parallel spins and wasn't followed up. DFT often gives a metal weak moments that the real one lacks, so this one's may not be real."]}, "run_times": {"this_property": ["r²SCAN relaxation in a fixed cell, 9 runs (11 atoms, 320 k-points, spin-polarised): from 50 s to 4.4 min (both of those: 3 steps) on 16 vCPUs, summing to 25 min."]}}